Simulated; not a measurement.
{"formula": "Mn5Co6Ga", "space_group": "Cmmm", "property": "surface energy and work function", "of": {"face": "(1 0 0)", "termination": "Mn5Co6Ga, with Mn5Co6Ga at 2.00 Å beneath it as cut"}, "method": {"name": "r²SCAN on a slab", "program": "dft", "known_error": "In our r²SCAN tests on four faces of Fe and Ni, work functions were 0.25 to 1.0 eV too low, and Fe's mean surface energy matched measurement; other magnets' are untested."}, "notes": ["The slab was started in the crystal's magnetic order, and no other was tried at the face.", "The surface stress is rough: in our test on one face of a metal, it went from 0.8 to 1.9 N/m with the mesh and the thickness.", "The moments are sizes, for each element's outermost atoms, however deep those lie. Each is within a sphere whose radius is about 0.4 of its atom's shortest bond, so a change in that bond at the face changes the value by that alone.", "The cut breaks 29.2 Mn–Co (2.43 to 2.47 Å), 17.5 Co–Co (2.81 to 2.85 Å), 11.7 Mn–Mn (2.83 to 2.87 Å), 5.8 Co–Ga (2.48 Å) and 5.8 Mn–Ga (2.82 Å) bonds per nm², for the two new faces together.", "The slab is bare and stoichiometric. A learned potential (PET-OMat) chose its cut and starting positions, from which r²SCAN relaxed it. A reconstruction may have been missed, and no other thickness was tried.", "The remaining notes are on the crystal's structure and ground state.", "r²SCAN puts the magnetic metals Cr, Fe and Co too low in energy beside many of their compounds, so one that has been made can seem unstable, most of all where that element is among its competing phases.", "r²SCAN can give a metal moments that are too large, or that the real one lacks, and can choose the wrong order.", "r²SCAN's large moments on Mn made several metals' volumes over 5% too large in our tests."], "values": {"surface_energy_J_per_m2": 2.3, "work_function_eV": 4.46, "tensile_surface_stress_averaged_over_directions_N_per_m": -1.0, "outer_atoms_move_out_from_slab_middle_A": {"Mn": -0.04, "Co": 0.07, "Ga": -0.03}, "moment_within_spheres_of_topmost_atoms_μB": {"Mn": 3.52, "Co": 1.71}, "their_moment_within_spheres_in_the_crystal_μB": {"Mn": 2.96, "Co": 1.04}}, "structure": {"cell": {"a": 4.006, "b": 12.036, "c": 5.69}, "sites": [["Mn", "2a", 0, 0, 0], ["Mn", "4i", 0, 0.333, 0], ["Mn", "4j", 0, 0.3352, 0.5], ["Co", "4l", 0, 0.5, 0.2423], ["Co", "8n", 0, 0.1683, 0.2476], ["Ga", "2d", 0, 0, 0.5]], "relaxed_in": "r²SCAN", "starting_structure": "a calculated one from the Alexandria database", "slab": {"atoms": 72, "thickness_A": 12.0, "surface_cell": {"a": 5.69, "b": 12.04, "gamma": 90.0}}}, "ground_state": {"method": "r²SCAN", "program": "dft", "energy_above_hull_meV_per_atom": 53, "magnetic_order": "ferromagnetic"}, "run_times": {"this_property": ["The learned potential PET-OMat, first guess at the structure, which DFT may not use (12 atoms): 14 s on 4 vCPUs (Intel Xeon).", "The learned potential PET-OMat, screening and relaxations of candidate slabs, 3 runs (at most 96 atoms): from 21 s (1 face) to 2.9 min (13 faces) on 16 vCPUs, summing to 4.3 min.", "r²SCAN relaxation in a fixed cell (24 atoms, 63 k-points, spin-polarised, cell with vacuum, 6 steps): 4.0 min on 4 vCPUs (Intel Xeon 6975P-C).", "r²SCAN relaxation in a fixed cell (24 atoms, 81 k-points, spin-polarised, cell with vacuum, 8 steps): 1.8 min on 16 vCPUs (Intel Xeon 6975P-C).", "r²SCAN single point, 3 runs (spin-polarised): from 2.0 min (12 atoms, 2,352 k-points) to 4.3 min (24 atoms, 140 k-points, cell with vacuum) on 4 vCPUs, summing to 8.5 min.", "r²SCAN single point, 2 runs (spin-polarised): 2.1 min (24 atoms, 196 k-points, cell with vacuum) and 2.1 min (12 atoms, 1,650 k-points) on 16 vCPUs.", "r²SCAN relaxation in a fixed cell (72 atoms, 21 k-points, spin-polarised, cell with vacuum, 6 steps): 3.1 min on 16 vCPUs (AMD EPYC).", "r²SCAN single point (72 atoms, 50 k-points, spin-polarised, cell with vacuum): 3.3 min on 16 vCPUs (AMD EPYC).", "Together these used 5.3 vCPU-hours.", "These runs were for 3 cuts of its faces together."]}}